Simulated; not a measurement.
{"material": "amorphous Si₁O₀.₈N₀.₈ on InAs", "family": "amorphous insulators on silicon, germanium and other cubic channels", "design": {"channel": "InAs", "host": "Si", "guest": null, "share": 0.4, "nitrogen": 0.5}, "what": "one periodic stack of amorphous Si₁O₀.₈N₀.₈ and InAs(001), with two interfaces", "formula": "In48As40N62O63Si72", "method": "A stack is periodic, with two abrupt interfaces on InAs(001), and has no native oxide, interlayer, hydrogen or fixed charge. Both of the channel's faces end in In. The insulator has just enough extra anions to take the electrons of the faces' cut bonds. The insulator was melted and quenched between the faces by the learned potential PET-MAD, with every mass set to 25 u, under restraints that keep the channel whole, its back bonds free of anions, the anions apart and the film unpolarised. Then r²SCAN relaxed it for up to about eight steps at one k-point, with the channel's inner planes held, and lined up the two sides by the potentials at their atoms. The insulator's edges are medians over 5 cells of the glass alone, which PET-MAD quenched and r²SCAN relaxed. They are from PBE0 with 1/ε∞ of exact exchange, in one snapshot of PET-MAD's zero-point and 300 K vibrations. The channel's edges are HSE06's at r²SCAN's lattice, with the valence edge raised as spin–orbit coupling raises r²SCAN's. The code is our DFT code, but for the channel's lattice and spin–orbit shift and the glass's ε∞, which are VASP's.", "check_against_measurements": {"summary": "This method failed its check, against internal photoemission from one group on 12 channels and photoemission from seven groups on silicon. Between channels, a change in the insulator's conduction edge over the channel's valence edge was 0.68 eV off (root mean square), where 0.5 was allowed and predicting no change gives 0.70. A change of insulator was 0.69 eV off for electrons, against 0.64, and 0.87 for holes, against 0.92. Without silica, both were about twice as far off as predicting no change. Against internal photoemission, the conduction edges of insulators other than silica lay 0.5 eV too low on silicon, on average, and 0.5 eV too high on germanium. Barriers for holes were 0.7 eV too high on average, and Al₂O₃'s and HfO₂'s on silicon 0.9 to 2.3 eV too high. Nine of the alloy channels weren't compared, SiGe among them. The channel's gap, which the barrier for electrons subtracts, is unchecked, as are the density, the permittivity and the bonds.", "properties": {}}, "caveats": ["The potential feels no long-range field, and it sets where the ions near the interface end up, and so the interface's dipole. Melting eight pairs again in r²SCAN moved their mean barriers by up to 0.7 eV, and the standard errors leave that out.", "A stack has a gap if r²SCAN gives it over 0.3 eV at its one k-point. The others are averaged in, and the mean is unsound if they are the majority.", "By our own rule, a cell is partly crystallised if its cations' strongest Bragg peak is over half a perfect crystal's. Glassy ones have 0.15 to 0.4 of it, and some lie between.", "The hybrid's gaps of these glasses can miss those of real films by about 2 eV either way. Silica's is 9.9 eV against a measured 8.9 (Afanas'ev and Stesmans, 2000)."], "this_stack": {"electron_barrier_ev": 3.876, "hole_barrier_ev": 2.316, "r2scan_gap_at_one_k_point_ev": 1.056}, "mean_of_all_stacks": {"electron_barrier_ev": 4.072, "hole_barrier_ev": 2.12, "percent_with_a_gap": 50.0}, "partly_crystallised": false, "strongest_bragg_peak_of_the_cations": 0.132, "mean_atom_of_the_channel_faces": {"bonds_to_insulator_anions": 2.062, "bonds_to_insulator_cations": 0.188, "bonds_along_the_face": 0.0, "share_with_under_four_bonds": 0.0}, "largest_force_left_ev_angstrom": 0.051, "quench_ps": 13.8, "structure_from_learned_potential": {"lattice_angstrom": [[12.219, 0.0, 0.0], [0.0, 12.219, 0.0], [0.0, 0.0, 34.337]], "sites_fractional": [["In", 0.0511, 0.0033, 0.4506], ["In", 0.2999, 0.3132, 0.463], ["In", 0.9722, 0.547, 0.4542], ["In", 0.267, 0.7565, 0.4328], ["In", 0.528, 0.0126, 0.4435], ["In", 0.7563, 0.2532, 0.4329], ["In", 0.4848, 0.5041, 0.437], ["In", 0.6994, 0.7306, 0.4366], ["As", 0.1262, 0.3969, 0.4156], ["As", 0.379, 0.1449, 0.41], ["As", 0.1264, 0.8763, 0.3963], ["As", 0.3738, 0.6234, 0.3891], ["As", 0.6156, 0.3729, 0.3962], ["As", 0.9012, 0.1198, 0.4029], ["As", 0.6268, 0.888, 0.3942], ["As", 0.8614, 0.6358, 0.3977], ["In", 0.0133, 0.261, 0.36], ["In", 0.2594, 0.0121, 0.3579], ["In", 0.9973, 0.7509, 0.3542], ["In", 0.2369, 0.4913, 0.3563], ["In", 0.4937, 0.2437, 0.355], ["In", 0.7659, 0.0118, 0.3551], ["In", 0.5036, 0.7546, 0.3522], ["In", 0.7473, 0.4966, 0.3548], ["As", 0.125, 0.125, 0.3114], ["As", 0.375, 0.375, 0.3114], ["As", 0.125, 0.625, 0.3114], ["As", 0.375, 0.875, 0.3114], ["As", 0.625, 0.125, 0.3114], ["As", 0.875, 0.375, 0.3114], ["As", 0.625, 0.625, 0.3114], ["As", 0.875, 0.875, 0.3114], ["In", 0.0, 0.0, 0.2669], ["In", 0.25, 0.25, 0.2669], ["In", 0.0, 0.5, 0.2669], ["In", 0.25, 0.75, 0.2669], ["In", 0.5, 0.0, 0.2669], ["In", 0.75, 0.25, 0.2669], ["In", 0.5, 0.5, 0.2669], ["In", 0.75, 0.75, 0.2669], ["As", 0.125, 0.375, 0.2224], ["As", 0.375, 0.125, 0.2224], ["As", 0.125, 0.875, 0.2224], ["As", 0.375, 0.625, 0.2224], ["As", 0.625, 0.375, 0.2224], ["As", 0.875, 0.125, 0.2224], ["As", 0.625, 0.875, 0.2224], ["As", 0.875, 0.625, 0.2224], ["In", 0.0, 0.25, 0.1779], ["In", 0.25, 0.0, 0.1779], ["In", 0.0, 0.75, 0.1779], ["In", 0.25, 0.5, 0.1779], ["In", 0.5, 0.25, 0.1779], ["In", 0.75, 0.0, 0.1779], ["In", 0.5, 0.75, 0.1779], ["In", 0.75, 0.5, 0.1779], ["As", 0.125, 0.125, 0.1334], ["As", 0.375, 0.375, 0.1334], ["As", 0.125, 0.625, 0.1334], ["As", 0.375, 0.875, 0.1334], ["As", 0.625, 0.125, 0.1334], ["As", 0.875, 0.375, 0.1334], ["As", 0.625, 0.625, 0.1334], ["As", 0.875, 0.875, 0.1334], ["In", 0.9881, 0.0109, 0.0926], ["In", 0.2608, 0.2399, 0.0893], ["In", 0.9981, 0.5032, 0.0933], ["In", 0.2537, 0.7491, 0.0876], ["In", 0.4829, 0.0118, 0.0892], ["In", 0.7443, 0.2523, 0.0868], ["In", 0.508, 0.4918, 0.0879], ["In", 0.7547, 0.7462, 0.0904], ["As", 0.1195, 0.3671, 0.053], ["As", 0.3774, 0.133, 0.0339], ["As", 0.1149, 0.8912, 0.0523], ["As", 0.3941, 0.6258, 0.0452], ["As", 0.63, 0.3715, 0.0361], ["As", 0.8654, 0.1177, 0.0432], ["As", 0.6271, 0.8909, 0.0531], ["As", 0.8779, 0.6148, 0.0464], ["In", 0.9798, 0.2678, 0.0083], ["In", 0.2003, 0.0342, 0.0027], ["In", 0.0082, 0.7492, 0.009], ["In", 0.2536, 0.4869, 0.0139], ["In", 0.5392, 0.2326, 0.9827], ["In", 0.7241, 0.0059, 0.9964], ["In", 0.5765, 0.7471, 0.0023], ["In", 0.7853, 0.4796, 0.9931], ["Si", 0.1402, 0.9268, 0.7719], ["N", 0.573, 0.6341, 0.459], ["Si", 0.6021, 0.5992, 0.9327], ["O", 0.6016, 0.1071, 0.8772], ["N", 0.8705, 0.669, 0.5675], ["Si", 0.8154, 0.2934, 0.6003], ["N", 0.2434, 0.6619, 0.8293], ["O", 0.4704, 0.9939, 0.8242], ["Si", 0.8091, 0.8437, 0.798], ["N", 0.6844, 0.7332, 0.5165], ["Si", 0.3878, 0.9025, 0.8057], ["Si", 0.585, 0.7822, 0.7631], ["N", 0.2756, 0.2336, 0.5216], ["Si", 0.9877, 0.3382, 0.5422], ["Si", 0.2431, 0.6644, 0.5243], ["Si", 0.5492, 0.6382, 0.5862], ["O", 0.8594, 0.5266, 0.7686], ["N", 0.916, 0.1527, 0.7676], ["O", 0.8543, 0.8205, 0.6213], ["Si", 0.3433, 0.7856, 0.5904], ["Si", 0.267, 0.1719, 0.6845], ["N", 0.7302, 0.5401, 0.512], ["Si", 0.7892, 0.74, 0.953], ["Si", 0.1838, 0.441, 0.9116], ["Si", 0.6445, 0.2369, 0.5403], ["N", 0.8197, 0.3235, 0.8075], ["Si", 0.5505, 0.3825, 0.5976], ["O", 0.8949, 0.4184, 0.5255], ["Si", 0.6492, 0.545, 0.6529], ["O", 0.8312, 0.4045, 0.4562], ["Si", 0.1011, 0.2005, 0.93], ["N", 0.8948, 0.4048, 0.617], ["N", 0.9296, 0.6764, 0.4983], ["N", 0.7168, 0.4211, 0.6704], ["O", 0.9729, 0.0905, 0.6944], ["O", 0.3959, 0.1558, 0.6732], ["Si", 0.9912, 0.8726, 0.8485], ["O", 0.8949, 0.096, 0.5061], ["N", 0.7754, 0.6023, 0.6406], ["Si", 0.1387, 0.9852, 0.9063], ["Si", 0.2087, 0.6371, 0.7806], ["Si", 0.7882, 0.2211, 0.7732], ["N", 0.9262, 0.3489, 0.8811], ["O", 0.7013, 0.978, 0.633], ["O", 0.8138, 0.2564, 0.7184], ["Si", 0.9617, 0.4816, 0.875], ["N", 0.342, 0.5886, 0.7574], ["N", 0.6506, 0.1185, 0.9583], ["O", 0.8798, 0.7342, 0.7919], ["O", 0.1695, 0.1139, 0.9053], ["Si", 0.3502, 0.8889, 0.893], ["Si", 0.7625, 0.8861, 0.8826], ["N", 0.1929, 0.0639, 0.677], ["O", 0.721, 0.1273, 0.5408], ["N", 0.2868, 0.5411, 0.5476], ["O", 0.1109, 0.1806, 0.9765], ["N", 0.3352, 0.8238, 0.9364], ["Si", 0.0736, 0.0046, 0.6828], ["N", 0.6235, 0.1845, 0.6825], ["Si", 0.0429, 0.4224, 0.6171], ["N", 0.7141, 0.6175, 0.9633], ["Si", 0.794, 0.7054, 0.6071], ["N", 0.796, 0.7642, 0.903], ["N", 0.8783, 0.3467, 0.9666], ["N", 0.4436, 0.3631, 0.5634], ["O", 0.9652, 0.1675, 0.9206], ["O", 0.9195, 0.571, 0.9071], ["Si", 0.9911, 0.7146, 0.5437], ["N", 0.5302, 0.9238, 0.4991], ["N", 0.85, 0.8858, 0.8433], ["O", 0.3286, 0.6134, 0.9607], ["N", 0.0129, 0.964, 0.8868], ["O", 0.681, 0.8138, 0.7923], ["O", 0.3428, 0.1443, 0.5884], ["O", 0.5442, 0.8491, 0.649], ["Si", 0.126, 0.3532, 0.6965], ["Si", 0.7276, 0.2783, 0.6795], ["O", 0.8955, 0.5188, 0.8367], ["Si", 0.9442, 0.1928, 0.7219], ["Si", 0.5143, 0.0224, 0.5386], ["O", 0.6909, 0.1131, 0.4648], ["N", 0.2656, 0.9272, 0.7879], ["O", 0.9086, 0.0229, 0.5863], ["O", 0.1204, 0.4858, 0.7095], ["Si", 0.3157, 0.0134, 0.5801], ["O", 0.4476, 0.9744, 0.8974], ["Si", 0.4001, 0.6998, 0.9362], ["O", 0.5019, 0.3254, 0.6375], ["Si", 0.1572, 0.5275, 0.5685], ["N", 0.0874, 0.6934, 0.6719], ["N", 0.1735, 0.7229, 0.9909], ["N", 0.0361, 0.947, 0.8057], ["O", 0.3841, 0.6459, 0.8933], ["N", 0.0801, 0.407, 0.569], ["N", 0.3758, 0.9975, 0.5362], ["N", 0.531, 0.7145, 0.9456], ["O", 0.0231, 0.2959, 0.7198], ["O", 0.1533, 0.1262, 0.4688], ["Si", 0.3836, 0.88, 0.5087], ["O", 0.6265, 0.5939, 0.8864], ["O", 0.51, 0.4199, 0.871], ["Si", 0.4485, 0.4082, 0.9131], ["N", 0.0749, 0.6096, 0.7979], ["Si", 0.8072, 0.6554, 0.5225], ["Si", 0.7991, 0.4672, 0.807], ["N", 0.0135, 0.849, 0.5649], ["N", 0.6704, 0.4955, 0.8162], ["Si", 0.1007, 0.9426, 0.5437], ["Si", 0.1104, 0.6323, 0.847], ["N", 0.2431, 0.2909, 0.7035], ["O", 0.1648, 0.7101, 0.9198], ["Si", 0.837, 0.4828, 0.6521], ["Si", 0.92, 0.044, 0.798], ["O", 0.4437, 0.7056, 0.6022], ["Si", 0.9134, 0.0635, 0.8883], ["O", 0.0228, 0.9353, 0.645], ["O", 0.1145, 0.9137, 0.4992], ["Si", 0.9457, 0.6282, 0.7753], ["Si", 0.9498, 0.9046, 0.6062], ["N", 0.9298, 0.7358, 0.9553], ["Si", 0.6772, 0.1076, 0.6409], ["N", 0.517, 0.1676, 0.5368], ["Si", 0.3888, 0.2291, 0.5517], ["N", 0.1558, 0.4943, 0.9573], ["Si", 0.4621, 0.5994, 0.7793], ["N", 0.0201, 0.7385, 0.8649], ["Si", 0.6522, 0.8696, 0.5217], ["O", 0.7305, 0.8375, 0.9774], ["Si", 0.6958, 0.1193, 0.9112], ["Si", 0.4096, 0.4777, 0.5325], ["N", 0.0876, 0.9056, 0.7243], ["Si", 0.031, 0.5812, 0.6976], ["O", 0.556, 0.1225, 0.6193], ["N", 0.1142, 0.6473, 0.5462], ["O", 0.4529, 0.2946, 0.9365], ["Si", 0.6235, 0.8783, 0.6117], ["Si", 0.1923, 0.6245, 0.9559], ["O", 0.4145, 0.7512, 0.703], ["O", 0.6934, 0.3158, 0.5043], ["Si", 0.8482, 0.2588, 0.8507], ["Si", 0.3169, 0.6674, 0.7146], ["N", 0.5918, 0.9283, 0.5662], ["Si", 0.5064, 0.2017, 0.6547], ["N", 0.6577, 0.7384, 0.5982], ["Si", 0.1992, 0.8116, 0.9526], ["O", 0.3465, 0.8766, 0.4643], ["Si", 0.8721, 0.2924, 0.9223], ["N", 0.9867, 0.6731, 0.7312], ["Si", 0.5805, 0.5199, 0.8499], ["O", 0.1332, 0.3176, 0.9139], ["O", 0.0699, 0.0903, 0.5418], ["O", 0.4662, 0.8206, 0.7805], ["N", 0.3248, 0.7784, 0.5393], ["Si", 0.189, 0.6449, 0.6429], ["N", 0.7695, 0.2327, 0.8956], ["N", 0.9006, 0.1236, 0.8428], ["N", 0.9121, 0.2408, 0.5679], ["O", 0.2306, 0.6578, 0.4784], ["N", 0.7615, 0.9283, 0.5039], ["O", 0.0558, 0.2766, 0.5084], ["O", 0.566, 0.6484, 0.7579], ["O", 0.6343, 0.8982, 0.8684], ["O", 0.3846, 0.8166, 0.8504], ["O", 0.3159, 0.4339, 0.9041], ["Si", 0.7637, 0.0607, 0.5006], ["N", 0.1047, 0.5106, 0.8748], ["Si", 0.537, 0.7626, 0.6843], ["O", 0.682, 0.1581, 0.7798], ["O", 0.8379, 0.9558, 0.7749], ["O", 0.935, 0.5051, 0.6816], ["Si", 0.0868, 0.7646, 0.7159], ["Si", 0.6097, 0.6156, 0.5051], ["N", 0.7838, 0.2069, 0.6387], ["O", 0.2317, 0.9301, 0.8785], ["Si", 0.9335, 0.1114, 0.5519], ["N", 0.1479, 0.9388, 0.9527], ["N", 0.2053, 0.7209, 0.7402], ["O", 0.5805, 0.6372, 0.6771], ["O", 0.086, 0.3428, 0.6506], ["N", 0.7929, 0.011, 0.9068], ["Si", 0.5427, 0.9957, 0.8646], ["Si", 0.9302, 0.7052, 0.9056], ["O", 0.1908, 0.9712, 0.5765], ["N", 0.5142, 0.583, 0.5402], ["O", 0.2385, 0.7356, 0.6132], ["Si", 0.1502, 0.1817, 0.5106], ["Si", 0.7821, 0.418, 0.4998], ["O", 0.5206, 0.4936, 0.9416], ["N", 0.5735, 0.5179, 0.6119], ["N", 0.4694, 0.6002, 0.8272], ["N", 0.1301, 0.5388, 0.6184], ["O", 0.608, 0.8207, 0.7193], ["N", 0.6747, 0.3179, 0.581], ["O", 0.3657, 0.9113, 0.6061], ["Si", 0.3691, 0.6742, 0.849], ["O", 0.2872, 0.6091, 0.6738], ["N", 0.4086, 0.4326, 0.4854]]}, "structure_after_r2scan": {"lattice_angstrom": [[12.219, 0.0, 0.0], [0.0, 12.219, 0.0], [0.0, 0.0, 34.337]], "sites_fractional": [["In", 0.0418, 0.9986, 0.4519], ["In", 0.3062, 0.302, 0.4622], ["In", 0.9743, 0.5379, 0.4535], ["In", 0.2583, 0.7546, 0.4331], ["In", 0.5266, 0.0032, 0.4431], ["In", 0.7527, 0.2489, 0.4317], ["In", 0.482, 0.5062, 0.4368], ["In", 0.7055, 0.736, 0.4408], ["As", 0.1284, 0.3914, 0.4154], ["As", 0.3801, 0.1387, 0.41], ["As", 0.1202, 0.8758, 0.3965], ["As", 0.3705, 0.6253, 0.3893], ["As", 0.614, 0.3733, 0.3963], ["As", 0.9009, 0.1195, 0.4024], ["As", 0.6293, 0.8829, 0.3938], ["As", 0.8611, 0.6348, 0.3991], ["In", 0.0139, 0.2619, 0.3605], ["In", 0.2571, 0.0091, 0.3587], ["In", 0.9946, 0.7475, 0.3545], ["In", 0.2363, 0.4906, 0.3568], ["In", 0.4937, 0.243, 0.3554], ["In", 0.7651, 0.0111, 0.3556], ["In", 0.5032, 0.7534, 0.3529], ["In", 0.7477, 0.4975, 0.3557], ["As", 0.125, 0.125, 0.3114], ["As", 0.375, 0.375, 0.3114], ["As", 0.125, 0.625, 0.3114], ["As", 0.375, 0.875, 0.3114], ["As", 0.625, 0.125, 0.3114], ["As", 0.875, 0.375, 0.3114], ["As", 0.625, 0.625, 0.3114], ["As", 0.875, 0.875, 0.3114], ["In", 0.0, 0.0, 0.2669], ["In", 0.25, 0.25, 0.2669], ["In", 0.0, 0.5, 0.2669], ["In", 0.25, 0.75, 0.2669], ["In", 0.5, 0.0, 0.2669], ["In", 0.75, 0.25, 0.2669], ["In", 0.5, 0.5, 0.2669], ["In", 0.75, 0.75, 0.2669], ["As", 0.125, 0.375, 0.2224], ["As", 0.375, 0.125, 0.2224], ["As", 0.125, 0.875, 0.2224], ["As", 0.375, 0.625, 0.2224], ["As", 0.625, 0.375, 0.2224], ["As", 0.875, 0.125, 0.2224], ["As", 0.625, 0.875, 0.2224], ["As", 0.875, 0.625, 0.2224], ["In", 0.0, 0.25, 0.1779], ["In", 0.25, 0.0, 0.1779], ["In", 0.0, 0.75, 0.1779], ["In", 0.25, 0.5, 0.1779], ["In", 0.5, 0.25, 0.1779], ["In", 0.75, 0.0, 0.1779], ["In", 0.5, 0.75, 0.1779], ["In", 0.75, 0.5, 0.1779], ["As", 0.125, 0.125, 0.1334], ["As", 0.375, 0.375, 0.1334], ["As", 0.125, 0.625, 0.1334], ["As", 0.375, 0.875, 0.1334], ["As", 0.625, 0.125, 0.1334], ["As", 0.875, 0.375, 0.1334], ["As", 0.625, 0.625, 0.1334], ["As", 0.875, 0.875, 0.1334], ["In", 0.9888, 0.0102, 0.0918], ["In", 0.2596, 0.2406, 0.0886], ["In", 0.9976, 0.5036, 0.0923], ["In", 0.2544, 0.7483, 0.0867], ["In", 0.4827, 0.0116, 0.0882], ["In", 0.7438, 0.2522, 0.086], ["In", 0.5063, 0.4935, 0.0871], ["In", 0.7542, 0.7466, 0.0896], ["As", 0.1147, 0.3636, 0.0516], ["As", 0.3771, 0.1338, 0.0327], ["As", 0.116, 0.8911, 0.0509], ["As", 0.392, 0.6242, 0.0429], ["As", 0.6301, 0.3719, 0.0349], ["As", 0.8606, 0.1123, 0.0419], ["As", 0.6256, 0.8891, 0.0512], ["As", 0.8786, 0.6164, 0.0445], ["In", 0.9749, 0.2623, 0.0071], ["In", 0.1998, 0.0336, 0.001], ["In", 0.0109, 0.7507, 0.0063], ["In", 0.2512, 0.4804, 0.0124], ["In", 0.5393, 0.2313, 0.9811], ["In", 0.7214, 0.0028, 0.9933], ["In", 0.5773, 0.7441, 0.0], ["In", 0.7869, 0.4783, 0.9917], ["Si", 0.1424, 0.9213, 0.7699], ["N", 0.5768, 0.6314, 0.4584], ["Si", 0.6036, 0.5963, 0.9309], ["O", 0.6043, 0.1042, 0.8734], ["N", 0.8737, 0.6566, 0.5667], ["Si", 0.8176, 0.281, 0.5984], ["N", 0.2453, 0.6566, 0.8275], ["O", 0.4752, 0.9896, 0.8199], ["Si", 0.8118, 0.839, 0.7958], ["N", 0.6887, 0.7223, 0.5163], ["Si", 0.3913, 0.8975, 0.8026], ["Si", 0.5874, 0.7733, 0.7613], ["N", 0.2789, 0.2214, 0.5201], ["Si", 0.99, 0.3261, 0.5404], ["Si", 0.245, 0.6519, 0.5229], ["Si", 0.5525, 0.6257, 0.5852], ["O", 0.8591, 0.5225, 0.7669], ["N", 0.9202, 0.1467, 0.766], ["O", 0.8574, 0.8085, 0.62], ["Si", 0.3456, 0.7725, 0.5889], ["Si", 0.2718, 0.1607, 0.6825], ["N", 0.7327, 0.5293, 0.5106], ["Si", 0.7905, 0.7375, 0.951], ["Si", 0.1825, 0.4415, 0.9108], ["Si", 0.6476, 0.2242, 0.5383], ["N", 0.8237, 0.3199, 0.8055], ["Si", 0.5536, 0.3692, 0.5963], ["O", 0.8985, 0.407, 0.523], ["Si", 0.6526, 0.5329, 0.6516], ["O", 0.8322, 0.3979, 0.454], ["Si", 0.0996, 0.2002, 0.9288], ["N", 0.8972, 0.3919, 0.6151], ["N", 0.9322, 0.6657, 0.4975], ["N", 0.7206, 0.4091, 0.6688], ["O", 0.9763, 0.0815, 0.6926], ["O", 0.4004, 0.1406, 0.6715], ["Si", 0.9933, 0.87, 0.8468], ["O", 0.898, 0.0796, 0.5033], ["N", 0.7786, 0.5895, 0.6391], ["Si", 0.1399, 0.9864, 0.9041], ["Si", 0.2112, 0.6306, 0.7789], ["Si", 0.7939, 0.2175, 0.7711], ["N", 0.9247, 0.3473, 0.8795], ["O", 0.7062, 0.9649, 0.6321], ["O", 0.8222, 0.2489, 0.7154], ["Si", 0.9619, 0.4792, 0.8734], ["N", 0.3449, 0.579, 0.7563], ["N", 0.6491, 0.1169, 0.9554], ["O", 0.8846, 0.7311, 0.7894], ["O", 0.1686, 0.1158, 0.9034], ["Si", 0.351, 0.8892, 0.8902], ["Si", 0.7637, 0.883, 0.8801], ["N", 0.1953, 0.0546, 0.6745], ["O", 0.7247, 0.1142, 0.5374], ["N", 0.2886, 0.5283, 0.5456], ["O", 0.1087, 0.1786, 0.9752], ["N", 0.3384, 0.8252, 0.9336], ["Si", 0.0764, 0.9948, 0.6812], ["N", 0.6286, 0.172, 0.6813], ["Si", 0.0456, 0.41, 0.6158], ["N", 0.7153, 0.6151, 0.9616], ["Si", 0.7967, 0.6935, 0.6063], ["N", 0.7976, 0.7621, 0.901], ["N", 0.8756, 0.3428, 0.965], ["N", 0.4468, 0.3508, 0.5619], ["O", 0.9644, 0.1657, 0.919], ["O", 0.9196, 0.5683, 0.9054], ["Si", 0.994, 0.7026, 0.5429], ["N", 0.5318, 0.9116, 0.498], ["N", 0.8522, 0.8831, 0.8411], ["O", 0.3327, 0.6158, 0.9591], ["N", 0.0142, 0.9631, 0.8848], ["O", 0.6845, 0.806, 0.79], ["O", 0.3464, 0.1324, 0.5872], ["O", 0.5463, 0.8373, 0.6473], ["Si", 0.132, 0.3422, 0.6944], ["Si", 0.7323, 0.2661, 0.6777], ["O", 0.8949, 0.516, 0.835], ["Si", 0.9501, 0.1838, 0.7203], ["Si", 0.5172, 0.0102, 0.5381], ["O", 0.6928, 0.1031, 0.4615], ["N", 0.2687, 0.9217, 0.7846], ["O", 0.9086, 0.0095, 0.5835], ["O", 0.1244, 0.4746, 0.7074], ["Si", 0.318, 0.0016, 0.5795], ["O", 0.4488, 0.9745, 0.8931], ["Si", 0.4028, 0.7011, 0.9337], ["O", 0.5063, 0.3107, 0.636], ["Si", 0.1598, 0.5146, 0.5671], ["N", 0.0911, 0.682, 0.6698], ["N", 0.1772, 0.7261, 0.9892], ["N", 0.0386, 0.9423, 0.8038], ["O", 0.3866, 0.645, 0.8913], ["N", 0.0817, 0.3947, 0.5675], ["N", 0.3791, 0.9852, 0.5358], ["N", 0.5343, 0.7135, 0.9428], ["O", 0.0327, 0.2839, 0.7191], ["O", 0.1549, 0.1149, 0.4672], ["Si", 0.3857, 0.8691, 0.5077], ["O", 0.6299, 0.5879, 0.8849], ["O", 0.5087, 0.4169, 0.8698], ["Si", 0.4475, 0.4066, 0.912], ["N", 0.0767, 0.6055, 0.796], ["Si", 0.8106, 0.6431, 0.522], ["Si", 0.7993, 0.4631, 0.8054], ["N", 0.0163, 0.837, 0.5637], ["N", 0.6692, 0.4897, 0.8142], ["Si", 0.1027, 0.9307, 0.5425], ["Si", 0.1118, 0.6292, 0.8451], ["N", 0.2514, 0.2825, 0.6996], ["O", 0.1677, 0.7102, 0.9183], ["Si", 0.8405, 0.4704, 0.6504], ["Si", 0.9215, 0.0386, 0.7968], ["O", 0.4465, 0.6933, 0.6004], ["Si", 0.9133, 0.061, 0.8864], ["O", 0.0247, 0.9273, 0.6431], ["O", 0.1146, 0.9031, 0.4977], ["Si", 0.9476, 0.6226, 0.7734], ["Si", 0.952, 0.8933, 0.605], ["N", 0.9313, 0.7336, 0.9531], ["Si", 0.6818, 0.0946, 0.6401], ["N", 0.5199, 0.1556, 0.5352], ["Si", 0.3917, 0.2171, 0.5506], ["N", 0.1568, 0.4973, 0.9562], ["Si", 0.4663, 0.5876, 0.7781], ["N", 0.0214, 0.7356, 0.863], ["Si", 0.655, 0.8589, 0.5205], ["O", 0.7316, 0.8339, 0.9756], ["Si", 0.6954, 0.1165, 0.9085], ["Si", 0.4126, 0.4663, 0.5316], ["N", 0.0903, 0.8959, 0.722], ["Si", 0.035, 0.5703, 0.6959], ["O", 0.5609, 0.1082, 0.6183], ["N", 0.1163, 0.6341, 0.5448], ["O", 0.4513, 0.2928, 0.9352], ["Si", 0.6281, 0.8657, 0.6107], ["Si", 0.197, 0.6265, 0.955], ["O", 0.417, 0.7398, 0.7009], ["O", 0.6972, 0.3037, 0.502], ["Si", 0.8498, 0.2558, 0.8489], ["Si", 0.3199, 0.656, 0.7133], ["N", 0.5986, 0.9166, 0.5648], ["Si", 0.5112, 0.1876, 0.6538], ["N", 0.6607, 0.7258, 0.597], ["Si", 0.2028, 0.8129, 0.9503], ["O", 0.3476, 0.87, 0.4634], ["Si", 0.8709, 0.2898, 0.9205], ["N", 0.9891, 0.6629, 0.7289], ["Si", 0.5811, 0.5151, 0.8487], ["O", 0.1291, 0.3191, 0.9142], ["O", 0.0713, 0.079, 0.5398], ["O", 0.4688, 0.8129, 0.7783], ["N", 0.3266, 0.7666, 0.5377], ["Si", 0.1928, 0.6318, 0.6416], ["N", 0.7703, 0.229, 0.8933], ["N", 0.9007, 0.1202, 0.8409], ["N", 0.913, 0.2283, 0.5651], ["O", 0.2314, 0.6462, 0.4769], ["N", 0.7599, 0.9149, 0.4981], ["O", 0.0585, 0.2652, 0.5065], ["O", 0.5681, 0.6397, 0.7563], ["O", 0.6358, 0.8952, 0.8654], ["O", 0.3844, 0.8146, 0.8477], ["O", 0.3148, 0.4326, 0.9035], ["Si", 0.765, 0.0484, 0.4969], ["N", 0.1044, 0.5081, 0.8731], ["Si", 0.5396, 0.7513, 0.6828], ["O", 0.6851, 0.1577, 0.7751], ["O", 0.8394, 0.9516, 0.7728], ["O", 0.9417, 0.4936, 0.6783], ["Si", 0.0896, 0.7544, 0.7137], ["Si", 0.6125, 0.6055, 0.5042], ["N", 0.7868, 0.1947, 0.6366], ["O", 0.2328, 0.9321, 0.876], ["Si", 0.9346, 0.0987, 0.5498], ["N", 0.151, 0.9397, 0.9504], ["N", 0.2078, 0.7107, 0.7377], ["O", 0.5839, 0.6259, 0.6754], ["O", 0.0881, 0.3291, 0.6489], ["N", 0.7925, 0.0079, 0.9045], ["Si", 0.545, 0.9931, 0.8607], ["Si", 0.9316, 0.7025, 0.9036], ["O", 0.1929, 0.9617, 0.5748], ["N", 0.5171, 0.571, 0.539], ["O", 0.241, 0.7214, 0.6112], ["Si", 0.1531, 0.1705, 0.5091], ["Si", 0.7846, 0.4079, 0.498], ["O", 0.5217, 0.4912, 0.9402], ["N", 0.5768, 0.5047, 0.6106], ["N", 0.4715, 0.5962, 0.8259], ["N", 0.1343, 0.5255, 0.6168], ["O", 0.6111, 0.8103, 0.7173], ["N", 0.6775, 0.305, 0.5787], ["O", 0.3668, 0.8982, 0.6048], ["Si", 0.3709, 0.6713, 0.847], ["O", 0.291, 0.5968, 0.6723], ["N", 0.4123, 0.4231, 0.4841]]}, "definitions": "The barrier for holes is the channel's valence edge less the insulator's, and that for electrons is the insulator's conduction edge less the channel's. By our own rule, the glass's valence edge passes over one filled level for every 20 anions, which in oxides usually puts it 0.2 to 0.7 eV under the highest, and with nitrogen can put it further. Its conduction edge passes over up to as many empty levels that are spread over fewer than ten atoms.", "run_times": ["r²SCAN and HSE06 on the channel's crystal in our DFT code (8 atoms): 52 s on 16 vCPUs (AMD EPYC).", "melt, quench and vibrations of the glass with PET-MAD, 6 runs (125 atoms): 1,807 to 3,124 s each on 4 vCPUs (AMD EPYC).", "r²SCAN relaxation of the glass in our DFT code, 5 runs (125 atoms): 89 to 434 s each on 16 vCPUs (AMD EPYC).", "levels of the glass in our DFT code, once with HSE06 and twice with dielectric-dependent PBE0, 5 runs (125 atoms): 281 to 481 s each on 16 vCPUs (AMD EPYC, Intel Xeon).", "r²SCAN relaxation of the glass in our DFT code, with no result: 279 s on 16 vCPUs (AMD EPYC).", "melt and quench of the insulator on the channel with PET-MAD, 10 runs (285 atoms): 1,287 to 1,804 s each on 16 vCPUs (AMD EPYC).", "r²SCAN relaxation of the stack in our DFT code, 10 runs (285 atoms): 273 to 1,124 s each on 16 vCPUs (AMD EPYC, Intel Xeon)."]}